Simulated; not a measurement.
{"formula": "K3Mo2Cl9", "space_group": "P6_3/m", "property": "effective masses", "method": {"name": "r²SCAN+U+rVV10 without spin–orbit coupling or phonons, as the bare bands' conductivity masses, averaged over each edge's carriers at 300 K", "program": "The DFT code and BoltzTraP2 26.3.1"}, "notes": ["A carrier's mass is the harmonic mean over directions.", "The distance to the next band is the least at one k-point, among the states within 0.1 eV of the edge.", "The moments are held in their order, which a real crystal may have lost at 300 K. Another order, even of nearly the same energy, can halve or double a heavy mass.", "These masses can depend strongly on the U, and with the same U two codes differed by a quarter in one of our tests. Real carriers in such a crystal may hop as small polarons, which are left out.", "The remaining notes are on the crystal's structure and ground state.", "r²SCAN+U+rVV10 can choose the wrong magnetic order, or give one to a crystal that really has none."], "caution": "Some of these results are doubtful; see the notes after them.", "values": {"electron_mass_mₑ": 2.8, "electron_masses_by_direction_mₑ": {"in the ab plane": 2.2, "along c": 6.0}, "electron_density_of_states_mass_mₑ": 5.0, "effective_density_of_conduction_states_at_300_K_per_cm3": 2.8e+20, "conduction_bottom_at": "M", "distance_to_the_next_conduction_band_of_its_spin_eV": 0.0, "hole_mass_mₑ": 7.1, "hole_masses_by_direction_mₑ": {"in the ab plane": 5.3, "along c": 22}, "hole_density_of_states_mass_mₑ": 12, "effective_density_of_valence_states_at_300_K_per_cm3": 1.1e+21, "valence_top_at": "M", "distance_to_the_next_valence_band_of_its_spin_eV": 0.0}, "structure": {"cell": {"a": 6.967, "c": 17.639}, "sites": [["K", "2a", 0, 0, 0.25], ["K", "4f", "1/3", "2/3", 0.0611], ["Mo", "4f", "1/3", "2/3", 0.6616], ["Cl", "6h", -0.0046, 0.4574, 0.25], ["Cl", "12i", 0.1245, 0.3378, 0.5868]], "relaxed_in": "r²SCAN+U+rVV10 (U = 2.7 eV on Mo)", "starting_structure": "a measured one from the Crystallography Open Database"}, "ground_state": {"method": "r²SCAN+U+rVV10", "program": "dft", "energy_above_hull_meV_per_atom": 16, "magnetic_order": "antiferromagnetic"}, "notes_on_the_results": {"notes": ["HSE06 puts the conduction bottom at Γ, so the electrons' masses may differ from these.", "The remaining notes are on the crystal's structure and ground state.", "Its cell's c ends 6% longer than in the measured structure from which it began, which is beyond the usual error.", "The gap in r²SCAN+U+rVV10 may be too narrow, but a U on Mo or W can also open a gap in a crystal that is really a metal.", "A U works against bonds between atoms of Mo or W, and favours moments in their place: in our tests with r²SCAN, it removed the pairs of MoO₂'s measured structure, and took the real La₂Mo₂O₇ from 9 to 67 meV per atom above the hull. Here such atoms have moments and lie near enough to bond, so those moments, the structure and any gap may be false, and the crystal may seem more stable than it is."], "on_the_method": {"known_error": "We have no test on magnets or on bands as narrow as its holes', whose masses depend strongly on the functional and the U, and whose real carriers often hop as small polarons."}}, "run_times": {"this_property": ["r²SCAN+U+rVV10 single point with band energies, 4 runs (28 atoms, 108 k-points, spin-polarised): from 68 s (bands at 16 k-points) to 5.7 min (bands at 320 k-points) on 16 vCPUs (AMD EPYC), summing to 15 min.", "BoltzTraP2, band interpolation and Boltzmann transport (28 atoms, 24 bands, 86 irreducible k-points): 5 s on 4 vCPUs (Intel Xeon).", "Together these used 4.0 vCPU-hours."]}}